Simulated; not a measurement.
{"formula": "C4H10BaN8O6", "space_group": "P-1", "property": "one free layer's structure and bands, and the energy to peel it off the crystal", "method": {"name": "r²SCAN+rVV10, with HSE06 for the gap that is marked so", "program": "dft", "known_error": "In our tests its exfoliation energies lay within the wide scatter of measurements for three crystals and 35% under the one measurement for a fourth, the gaps of 11 monolayers were on average a fifth narrower than tunnelling spectra give on a substrate (which itself narrows them), and the ionisation energies of three dichalcogenides were within 0.15 eV of the usual values on a substrate, so that with the narrow gaps their affinities came out 0.4 to 0.6 eV too large, while wide-gap BN's ionisation energy was 1.5 eV too small. Those tests were all without HSE06."}, "notes": ["Energies are for each Å² that the layer has in the crystal.", "The layers touch through hydrogen atoms and may be held by hydrogen bonds, which hold none of the crystals in our tests.", "Here k is in the reciprocal vectors of the layer's cell.", "The layer's values leave out spin–orbit coupling.", "The shortest contact between the crystal's layers is O–H.", "The layer was relaxed with about 14 Å of vacuum between its images, keeping its symmetry, and wasn't tested for distortions or unstable vibrations.", "The space group and the ground state are the bulk crystal's, as are the sizes of the errors in the later notes, though their warnings about the method hold for the layer too.", "The remaining notes are on the crystal's structure and ground state.", "The gap in r²SCAN+rVV10 is typically 20 to 30% too narrow, by our tests."], "caution": "Some of these results are doubtful; see the notes after them.", "structure": {"free_layer": {"layer_group_in_its_standard_setting": "p-1", "cell": {"a": 7.194, "b": 8.734, "gamma": 119.79}, "columns": ["element", "x", "y", "height_Å"], "atoms": [["Ba", 0.1221, 0.8179, -0.509], ["Ba", 0.8779, 0.1821, 0.509], ["C", 0.8972, 0.6506, -4.156], ["C", 0.0538, 0.3061, -3.987], ["C", 0.7828, 0.8345, -3.393], ["C", 0.0795, 0.4385, -2.055], ["C", 0.9205, 0.5615, 2.055], ["C", 0.2172, 0.1655, 3.393], ["C", 0.9462, 0.6939, 3.987], ["C", 0.1028, 0.3494, 4.156], ["O", 0.895, 0.5269, -4.72], ["O", 0.4482, 0.0241, -2.811], ["O", 0.6077, 0.4389, -1.198], ["O", 0.1793, 0.1625, -1.129], ["O", 0.161, 0.5382, -1.05], ["O", 0.5571, 0.8952, -0.862], ["O", 0.4429, 0.1048, 0.862], ["O", 0.839, 0.4618, 1.05], ["O", 0.8207, 0.8375, 1.129], ["O", 0.3923, 0.5611, 1.198], ["O", 0.5518, 0.9759, 2.811], ["O", 0.105, 0.4731, 4.72], ["N", 0.5097, 0.5423, -4.089], ["N", 0.7145, 0.6791, -4.065], ["N", 0.0569, 0.7896, -3.484], ["N", 0.8685, 0.2235, -3.405], ["N", 0.4002, 0.5739, -3.28], ["N", 0.1932, 0.4438, -3.191], ["N", 0.9831, 0.9025, -3.077], ["N", 0.8809, 0.3047, -2.183], ["N", 0.1191, 0.6953, 2.183], ["N", 0.0169, 0.0975, 3.077], ["N", 0.8068, 0.5562, 3.191], ["N", 0.5998, 0.4261, 3.28], ["N", 0.1315, 0.7765, 3.405], ["N", 0.9431, 0.2104, 3.484], ["N", 0.2855, 0.3208, 4.065], ["N", 0.4903, 0.4577, 4.089], ["H", 0.0944, 0.2785, -4.959], ["H", 0.5758, 0.0935, -3.365], ["H", 0.3267, 0.9345, -3.354], ["H", 0.6881, 0.8972, -3.256], ["H", 0.134, 0.1055, -2.014], ["H", 0.5287, 0.946, -1.694], ["H", 0.6785, 0.3847, -1.689], ["H", 0.3304, 0.2554, -1.208], ["H", 0.5372, 0.7822, -1.147], ["H", 0.6637, 0.4489, -0.293], ["H", 0.3363, 0.5511, 0.293], ["H", 0.4628, 0.2178, 1.147], ["H", 0.6696, 0.7446, 1.208], ["H", 0.3215, 0.6153, 1.689], ["H", 0.4713, 0.054, 1.694], ["H", 0.866, 0.8945, 2.014], ["H", 0.3119, 0.1028, 3.256], ["H", 0.6733, 0.0655, 3.354], ["H", 0.4242, 0.9065, 3.365], ["H", 0.9056, 0.7215, 4.959]], "relaxed_in": "r²SCAN+rVV10"}, "bulk_crystal": {"cell": {"a": 7.588, "b": 7.676, "c": 12.245, "alpha": 62.3, "beta": 76.57, "gamma": 64.36}, "sites": [["Ba", "2i", 0.1937, 0.2068, 0.4752], ["C", "2i", 0.0321, 0.7005, 0.0495], ["C", "2i", 0.0771, 0.2302, 0.7824], ["C", "2i", 0.4105, 0.3711, 0.9101], ["C", "2i", 0.4599, 0.7032, 0.2532], ["O", "2i", 0.0001, 0.8954, 0.6536], ["O", "2i", 0.1878, 0.5448, 0.5143], ["O", "2i", 0.1831, 0.1363, 0.7167], ["O", "2i", 0.3426, 0.7923, 0.3196], ["O", "2i", 0.4459, 0.1826, 0.276], ["O", "2i", 0.4403, 0.8061, 0.5104], ["N", "2i", 0.0839, 0.5913, 0.2443], ["N", "2i", 0.1485, 0.5531, 0.1387], ["N", "2i", 0.1132, 0.1574, 0.908], ["N", "2i", 0.2776, 0.9464, 0.0725], ["N", "2i", 0.27, 0.9818, 0.9626], ["N", "2i", 0.2969, 0.5133, 0.8184], ["N", "2i", 0.3755, 0.4693, 0.7154], ["N", "2i", 0.435, 0.7709, 0.1287], ["H", "2i", 0.0451, 0.7127, 0.9568], ["H", "2i", 0.1085, 1.0199, 0.3087], ["H", "2i", 0.0849, 0.7796, 0.7209], ["H", "2i", 0.2513, 0.6289, 0.4425], ["H", "2i", 0.2494, 0.5113, 0.5879], ["H", "2i", 0.3739, 0.3016, 0.2041], ["H", "2i", 0.3885, 0.3616, 1.0026], ["H", "2i", 0.4131, 0.6898, 0.5837], ["H", "2i", 0.4246, 0.7922, 0.4377], ["H", "2i", 0.4315, 0.9045, 0.7511]], "relaxed_in": "r²SCAN+rVV10", "starting_structure": "a measured one from the Crystallography Open Database"}}, "values": {"exfoliation_energy_meV_per_Å2": null, "exfoliation_energy_without_relaxing_the_layer_meV_per_Å2": 234.7, "layer_band_gap_eV": null, "layer_spacing_in_the_crystal_Å": 10.83, "shortest_contact_between_layers_Å": 1.68}, "ground_state": {"method": "r²SCAN+rVV10", "program": "dft", "energy_above_hull_meV_per_atom": 249, "magnetic_order": "none"}, "notes_on_the_results": {"notes": ["As the free layer relaxes it breaks or forms bonds (C–O goes from 7.28 to 1.21 Å), so it's no longer the crystal's layer. The state of the free layer is in doubt, since its cell was still changing at our limit on its steps. So the relaxed layer's figures are unreliable, and none is given as a value. Its structure is given as its runs left it.", "The layer changes its shape when it's freed, with atoms moving by up to 6.1 Å.", "The layer's gap comes out indirect, with its valence top at Γ and its conduction bottom at k = (0, 0.5), but by under 0.1 eV, too little for the method to settle.", "In HSE06, by the DFT code, at the same positions and without spin–orbit coupling, the layer's gap is 3.08 eV, direct or nearly so. The crystal's gap in HSE06 is 3.14 eV.", "The remaining notes are on the crystal's structure and ground state.", "The crystal's relaxation moved far from the starting structure."]}, "run_times": {"this_property": ["r²SCAN+rVV10 single point, 5 runs (58 atoms): from 9 s to 17 s (both of those: 3×3×3 k-mesh) on 16 vCPUs, summing to 65 s.", "r²SCAN+rVV10 relaxation in a fixed cell, 12 runs (58 atoms, 9 k-points, cell with vacuum): from 44 s (13 steps) to 2.4 min (21 steps) on 16 vCPUs (Intel Xeon), summing to 14 min.", "r²SCAN+rVV10 single point with band energies, 2 runs (58 atoms, 12 k-points, cell with vacuum): 51 s (bands at 32 k-points) and 97 s (bands at 37 k-points) on 16 vCPUs.", "HSE06 single point with band energies, 2 runs (58 atoms): 36 s (18 k-points, bands at 2 k-points) and 51 s (6 k-points, bands at 1 k-point, cell with vacuum) on 32 vCPUs.", "Together these used 5.6 vCPU-hours."]}}